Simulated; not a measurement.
{"formula": "YInSe3", "space_group": "P3m1", "property": "dielectric response", "method": {"name": "r²SCAN perturbation theory for the field, and r²SCAN+rVV10 finite displacements for the vibrations, at 0 K", "program": "dft", "known_error": "In our tests against measurements, in r²SCAN, electronic permittivities of main-group and closed-shell compounds were typically 4% too high (65 crystals), and static ones under 20 were 4% off (85, mostly measured at room temperature)."}, "notes": ["In our tests on crystals that have gaps under 1.5 eV and no Pb or Bi, the electronic permittivity was up to 40% off.", "The indices and the reflectance, at normal incidence, hold well below the gap and above the vibrations, and the polarisability is by Clausius and Mossotti's relation. A single permittivity is a mean over directions, and the single index and the reflectance follow from the mean electronic permittivity. The principal indices are listed lowest first, and the birefringence is their spread.", "Tensors have x along a and y in the plane of a and b, and a Born tensor is that of the atom at its site's listed position, with a row for each direction of the field. An element's sites are numbered in the structure's order.", "The listed frequencies are harmonic, at Γ and transverse, with each degenerate set given once. Stability away from Γ wasn't calculated.", "The static permittivity is for a cell that keeps its shape, so it leaves out any part from a piezoelectric strain."], "caution": "Some of these results are doubtful; see the notes after them.", "values": {"static_permittivity": 12.0, "electronic_permittivity": 6.9, "ionic_permittivity": 5.08, "refractive_index": 2.63, "principal_refractive_indices": [2.624, 2.628, 2.628], "birefringence": 0.004, "reflectance_below_the_gap": 0.201, "electronic_polarisability_Å3_per_formula_unit": 22.7, "static_permittivity_tensor": [[13.5, 0, 0], [0, 13.5, 0], [0, 0, 8.9]], "electronic_permittivity_tensor": [[6.91, 0, 0], [0, 6.91, 0], [0, 0, 6.88]], "born_charges_e": [{"site": "Y", "mean": 3.5, "tensor": [[4.04, 0, 0], [0, 4.04, 0], [0, 0, 2.41]]}, {"site": "In", "mean": 2.8, "tensor": [[2.9, 0, 0], [0, 2.9, 0], [0, 0, 2.58]]}, {"site": "Se1", "mean": -1.69, "tensor": [[-2.34, 0, 0], [0, -2.34, 0], [0, 0, -0.4]]}, {"site": "Se2", "mean": -2.05, "tensor": [[-1.83, 0, 0], [0, -1.83, 0], [0, 0, -2.48]]}, {"site": "Se3", "mean": -2.55, "tensor": [[-2.78, 0, 0], [0, -2.78, 0], [0, 0, -2.11]]}], "infrared_active_frequencies_cm-1": [29, 106, 113, 168, 176, 183, 215, 249], "permittivity_that_each_adds": [0.82, 0.12, 0.34, 0.07, 2.8, 0.45, 0.21, 0.27], "other_optical_frequencies_cm-1": [], "highest_polar_longitudinal_frequency_cm-1": 266}, "structure": {"cell": {"a": 4.145, "c": 9.659}, "sites": [["Y", "1a", 0, 0, 0], ["In", "1b", "1/3", "2/3", 0.4369], ["Se", "1a", 0, 0, 0.5527], ["Se", "1b", "1/3", "2/3", 0.1744], ["Se", "1c", "2/3", "1/3", 0.8544]], "relaxed_in": "r²SCAN+rVV10", "starting_structure": "a calculated one from the Alexandria database"}, "ground_state": {"method": "r²SCAN+rVV10", "program": "dft", "energy_above_hull_meV_per_atom": 29, "magnetic_order": "none"}, "notes_on_the_results": {"notes": ["The least direct gap is only 1.02 eV in r²SCAN+rVV10, whose gaps are usually too narrow, so the electronic permittivity and the figures that grow with it may be too large. In our tests r²SCAN's ε∞ was 7% above measurement in GaAs, but 29% in Cu₂O, whose band edge has d states.", "Of the 5.08 that the ions add to the mean permittivity, 2.80 comes from the vibration at 176 cm⁻¹ (kinetic energy 52% Y and 46% Se), 0.82 from that at 29 cm⁻¹ (47% Se, 36% In and 17% Y) and 0.45 from that at 183 cm⁻¹ (62% Se and 36% In). The polar vibrations' mean frequency, weighted by what each adds and taken over inverse squares, is 67 cm⁻¹.", "The lowest optical vibration's kinetic energy is 47% Se, 36% In and 17% Y, and the highest one's 64% Se and 33% In.", "The remaining notes are on the crystal's structure and ground state.", "At its size, the gap in r²SCAN+rVV10 is typically 20 to 40% too narrow, by our tests, and can be under half the real one."]}, "run_times": {"this_property": ["r²SCAN+rVV10 finite-difference Γ-point phonons with their ground state (5 atoms, 243 k-points): 41 s on 16 vCPUs (Intel Xeon).", "r²SCAN DFPT permittivity and Born charges with their ground state (5 atoms, 243 k-points, 576-point k-mesh for the density and further k-points of its own for the field's response): 42 s on 16 vCPUs (AMD EPYC).", "Together these used 22 vCPU-minutes."]}}